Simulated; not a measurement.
{"formula": "Sc2Ge2O7", "space_group": "C2/m", "property": "large polarons", "method": {"name": "r²SCAN, by Fröhlich's model and Feynman's solution of it, from the band masses, the Born charges and the vibrations at Γ", "program": "dft", "known_error": "In our tests on six simple semiconductors and halides, the electrons' coupling lay within 20% of the value that follows from measurements in five (listed by Devreese, arXiv:cond-mat/0004497) and was half of it in CuCl (whose measured phonon we took from memory), and holes, edges of d or f bands and compounds of Pb, Bi or Po weren't tested."}, "notes": ["Masses are in electron masses, at the polar phonons' energy from each band edge, and α is the Fröhlich coupling. The model leaves out short-range forces, which can trap a carrier whatever its α.", "Here k is in the reciprocal vectors of the cell that is given.", "The remaining notes are on the crystal's structure and ground state.", "The gap in r²SCAN is typically 20 to 30% too narrow, by our tests."], "values": {"electron_frohlich_coupling": 8.17, "electron_polaron_binding_meV": null, "electron_polaron_mass_m_e": null, "hole_frohlich_coupling": null, "hole_polaron_binding_meV": null, "hole_polaron_mass_m_e": null, "mean_longitudinal_polar_phonon_meV": 42}, "structure": {"cell": {"a": 6.567, "b": 8.7, "c": 4.921, "beta": 102.69}, "sites": [["Sc", "4g", 0, 0.3094, 0], ["Ge", "4i", 0.2368, 0, 0.4037], ["O", "2c", 0, 0, 0.5], ["O", "4i", 0.4128, 0, 0.7295], ["O", "8j", 0.2382, 0.1669, 0.2045]], "relaxed_in": "r²SCAN", "starting_structure": "a calculated one from the Open Quantum Materials Database"}, "ground_state": {"method": "r²SCAN", "program": "dft", "energy_above_hull_meV_per_atom": 10, "magnetic_order": "none"}, "notes_on_the_results": {"notes": ["ε∞ is 3.58 and ε₀ is too large to be sure of, and 1/ε∞ − 1/ε₀, as a mean over directions, is 0.241. The longitudinal polar modes that screen most lie between 7 and 106 meV. One mean stands for them only roughly.", "Electrons, at the zone-boundary point k = (0, 1, 0): the conductivity mass is 2.5, and α uses ⟨√m⟩² = 2.6. Summed over the polar modes, α is 8.17, and with a mean phonon of 42 meV the length √(ħ/2mω) is 5.9 Å. The polaron is bound by 418 meV, and its mass is 130. The polaron's binding and mass count as no value, since so strongly coupled a carrier may well trap itself and hop, which a large polaron's model doesn't describe. Another valley, 0.10 eV further from the gap, is left out.", "Holes, at a point near k = (0.2, 0, 0.14): the conductivity mass is 4.0, and α uses ⟨√m⟩² = 4.5. Summed over the polar modes, α is 10.68, and with a mean phonon of 42 meV the length √(ħ/2mω) is 4.5 Å. The polaron is bound by 625 meV, and its mass is 1000. With the band's anisotropy, the coupling is taken to add to the polaron's mass as α = 11.76 would in a round band. By direction and band, the masses run from about 2.2 to 7.8 or more, so one mass stands for them only roughly. The polaron's binding and mass are unsure, since so strongly coupled a carrier may well trap itself and hop, which a large polaron's model doesn't describe. None of these numbers for the holes counts as a value, since in r²SCAN another valley, or a flat stretch of the band, lies within 0.05 eV of their edge, and the model leaves that out.", "The remaining notes are on the crystal's structure and ground state.", "The crystal lies 10 meV per atom above another structure of this formula, one from the Materials Project in space group Fd-3m."]}, "run_times": {"this_property": ["r²SCAN DFPT Γ-point phonons, permittivity and Born charges with their ground state (11 atoms, 80 k-points, 128-point k-mesh for the field's response in a reduced basis): 3.3 min on 16 vCPUs (AMD EPYC).", "r²SCAN single point with band energies, 8 runs (11 atoms, 80 k-points): from 4 s (bands at 5 k-points) to 15 s (bands at 105 k-points) on 4 vCPUs, summing to 65 s.", "r²SCAN single point with band energies (11 atoms, 80 k-points, bands at 197 k-points): 8 s on 16 vCPUs (Intel Xeon).", "Together these used 59 vCPU-minutes."]}}